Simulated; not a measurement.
{"series": "Ru(C2H4)Cp(CO)2* → RuCp(CO)2* + C2H4* (Cp is cyclopentadienyl, C5H5), on the clean faces of conductors", "what_changes": "the face", "about": "These values are gathered from the members' own records, and the series may have further members that aren't given here. A pair of members is compared in the methods that have both. The methods disagree on it if two put it in opposite orders, each by more than any stated margin, and it's otherwise too close to tell if one is within that margin. Signs are counted likewise. A percentage is null where the mean size is within the margin. Agreement between methods doesn't show that they're right.", "quantities": [{"quantity": "the reaction's energy, in eV", "methods_and_checks": ["Plane-wave PAW DFT. rev-vdW-DF2 made the structures and vibrations, from starts that learned potentials proposed, and r²SCAN+rVV10, optB88-vdW and RPBE are single points on those structures. optB88-vdW is close kin to rev-vdW-DF2, so their agreement shows little, and RPBE has no dispersion, so it binds large fragments too weakly. A star marks what is adsorbed. Each fragment is alone in its cell on a clean face, where a film that grows is crowded and rough. Energies are electronic, with no zero-point energy unless they say so. Against 9 binding energies of H, O and small molecules on Ru, Rh and Ir, derived from measurements, the mean absolute error was 0.33 eV (29% of the mean size) in rev-vdW-DF2, 0.49 (43%) in r²SCAN+rVV10, 0.33 (29%) in optB88-vdW and 0.29 (25%) in RPBE. In rev-vdW-DF2, all of them were too strong. RPBE's error is mostly that of NH₃ and two alkanes, which it binds too weakly or not at all. In rev-vdW-DF2, 7 differences between them of over 0.2 eV (0.61 on average) were 25% off, and 100% had the right sign. So rev-vdW-DF2 missed our pass mark (0.2 eV and 25%, with differences under 50% off and 85% right in sign). Trends between faces are barely tested. No measured case had a halogen, a precursor or a large ligand, or was on Mo or a compound. In all 26 whole reactions that were checked against tabulated enthalpies (of metal halides, carbonyls and RuO₄), all four methods put the way from the gaseous precursor to the film too far uphill, by a mean 1.6 to 1.9 eV a molecule (47% to 57% of the mean size). Their spread doesn't show this error, and how it's shared among the steps is unknown."], "members": [{"member": "Ru(0001)", "note": "Ru(C2H4)Cp(CO)2* has a ligand that touches its Ru only by another atom than the usual C, which is 2.68 Å away. Ru(C2H4)Cp(CO)2* has a ring that lies on the slab, and holds its Ru by only one carbon, so it's well on the way to splitting.", "rev-vdW-DF2": -0.07, "r²SCAN+rVV10": -0.16, "optB88-vdW": 0.04, "RPBE": -0.37}, {"member": "Ru(10-11)", "note": "Ru(C2H4)Cp(CO)2* has a ligand that touches its Ru only by another atom than the usual C, which is 2.77 Å away. Ru(C2H4)Cp(CO)2* has a ring that lies on the slab, and holds its Ru by only one carbon, so it's well on the way to splitting.", "rev-vdW-DF2": -0.04, "r²SCAN+rVV10": -0.15, "optB88-vdW": 0.08, "RPBE": -0.22}, {"member": "Ru(10-15)", "note": "Ru(C2H4)Cp(CO)2* has a ring that lies on the slab, and holds its Ru by only one carbon, so it's well on the way to splitting. RuCp(CO)2* has a ring that lies on the slab, and holds its Ru by only one carbon, so it's well on the way to splitting.", "rev-vdW-DF2": -0.79, "r²SCAN+rVV10": -0.63, "optB88-vdW": -0.92, "RPBE": -1.4}], "agreement": {"margin": 0.05, "all methods but RPBE": {"on_each_member's_sign": {"agree": 1, "disagree": 1, "too_close_to_tell": 1}, "on_each_pair's_order": {"agree": 2, "disagree": 0, "too_close_to_tell": 1}}, "all methods": {"on_each_member's_sign": {"agree": 1, "disagree": 1, "too_close_to_tell": 1}, "on_each_pair's_order": {"agree": 2, "disagree": 0, "too_close_to_tell": 1}}, "r²SCAN+rVV10 against rev-vdW-DF2": {"on_each_member's_sign": {"agree": 2, "disagree": 0, "too_close_to_tell": 1}, "on_each_pair's_order": {"agree": 2, "disagree": 0, "too_close_to_tell": 1}, "mean_difference": -0.0133, "mean_absolute_difference_as_percent_of_the_mean_size": 40.0, "mean_absolute_difference_in_changes_between_members_as_percent_of_their_mean_size": 36.0}, "optB88-vdW against rev-vdW-DF2": {"on_each_member's_sign": {"agree": 1, "disagree": 0, "too_close_to_tell": 2}, "on_each_pair's_order": {"agree": 2, "disagree": 0, "too_close_to_tell": 1}, "mean_difference": 0.0333, "mean_absolute_difference_as_percent_of_the_mean_size": 40.0, "mean_absolute_difference_in_changes_between_members_as_percent_of_their_mean_size": 33.3}, "RPBE against rev-vdW-DF2": {"on_each_member's_sign": {"agree": 2, "disagree": 0, "too_close_to_tell": 1}, "on_each_pair's_order": {"agree": 2, "disagree": 0, "too_close_to_tell": 1}, "mean_difference": -0.363, "mean_absolute_difference_as_percent_of_the_mean_size": 121.1, "mean_absolute_difference_in_changes_between_members_as_percent_of_their_mean_size": 57.3}}}, {"quantity": "the barrier, as the rise from the reactants to the highest of them, the top and the products, in eV", "methods_and_checks": ["Plane-wave PAW DFT. rev-vdW-DF2 made the structures and vibrations, from starts that learned potentials proposed, and r²SCAN+rVV10, optB88-vdW and RPBE are single points on those structures. optB88-vdW is close kin to rev-vdW-DF2, so their agreement shows little, and RPBE has no dispersion, so it binds large fragments too weakly. A star marks what is adsorbed. Each fragment is alone in its cell on a clean face, where a film that grows is crowded and rough. Energies are electronic, with no zero-point energy unless they say so. Against 15 barriers of small molecules on Ru, Rh, Ir and NiAl, derived from measurements (three are those of functionals that match molecular beams, one of them RPBE), the mean absolute error was 0.41 eV (46% of the mean size) in rev-vdW-DF2, 0.50 (55%) in r²SCAN+rVV10, 0.35 (39%) in optB88-vdW and 0.16 (18%) in RPBE. On average rev-vdW-DF2 put the 7 from the gas 0.56 eV (77%) too low, the 5 splittings on the surface 0.29 eV (31%) too low and the 3 recombinations 0.28 eV (22%) too high. In rev-vdW-DF2, 29 differences between them of over 0.2 eV (0.87 on average) were 58% off, and 86% had the right sign. So rev-vdW-DF2 missed our pass mark (0.2 eV and 25%, with differences under 50% off and 85% right in sign). RPBE met it. Trends between faces are barely tested. No measured case had a halogen, a precursor or a large ligand, or was on Mo or a silicide. In all 26 whole reactions that were checked against tabulated enthalpies (of metal halides, carbonyls and RuO₄), all four methods put the way from the gaseous precursor to the film too far uphill, by a mean 1.6 to 1.9 eV a molecule (47% to 57% of the mean size). Their spread doesn't show this error, and how it's shared among the steps is unknown."], "members": [{"member": "Ru(0001)", "note": "On the lowest proposed path DFT couldn't converge this step's saddle, so the barrier is only an estimate, which may be too high or too low. Ru(C2H4)Cp(CO)2* has a ligand that touches its Ru only by another atom than the usual C, which is 2.68 Å away. Ru(C2H4)Cp(CO)2* has a ring that lies on the slab, and holds its Ru by only one carbon, so it's well on the way to splitting. ", "rev-vdW-DF2": 0.54, "r²SCAN+rVV10": 0.53, "optB88-vdW": 0.6, "RPBE": 0.79}, {"member": "Ru(10-11)", "note": "The reactants are still whole on both sides of this saddle, so it only changes how they're bound. Ru(C2H4)Cp(CO)2* has a ligand that touches its Ru only by another atom than the usual C, which is 2.77 Å away. Ru(C2H4)Cp(CO)2* has a ring that lies on the slab, and holds its Ru by only one carbon, so it's well on the way to splitting.", "rev-vdW-DF2": 0.59, "r²SCAN+rVV10": 0.59, "optB88-vdW": 0.69, "RPBE": 0.84}, {"member": "Ru(10-15)", "note": "The saddle's mode hardly changes the reacting Ru–C distance, so it's mainly another motion, such as a turn, a slide or an approach to the slab. Ru(C2H4)Cp(CO)2* has a ring that lies on the slab, and holds its Ru by only one carbon, so it's well on the way to splitting. RuCp(CO)2* has a ring that lies on the slab, and holds its Ru by only one carbon, so it's well on the way to splitting.", "rev-vdW-DF2": 0.07, "r²SCAN+rVV10": 0.11, "optB88-vdW": 0.03, "RPBE": 0.0}], "agreement": {"margin": 0.05, "all methods but RPBE": {"on_each_member's_sign": {"agree": 2, "disagree": 0, "too_close_to_tell": 1}, "on_each_pair's_order": {"agree": 2, "disagree": 0, "too_close_to_tell": 1}}, "all methods": {"on_each_member's_sign": {"agree": 2, "disagree": 0, "too_close_to_tell": 1}, "on_each_pair's_order": {"agree": 2, "disagree": 0, "too_close_to_tell": 1}}, "r²SCAN+rVV10 against rev-vdW-DF2": {"on_each_member's_sign": {"agree": 3, "disagree": 0}, "on_each_pair's_order": {"agree": 2, "disagree": 0, "too_close_to_tell": 1}, "mean_difference": 0.01, "mean_absolute_difference_as_percent_of_the_mean_size": 4.2, "mean_absolute_difference_in_changes_between_members_as_percent_of_their_mean_size": 9.6}, "optB88-vdW against rev-vdW-DF2": {"on_each_member's_sign": {"agree": 2, "disagree": 0, "too_close_to_tell": 1}, "on_each_pair's_order": {"agree": 2, "disagree": 0, "too_close_to_tell": 1}, "mean_difference": 0.04, "mean_absolute_difference_as_percent_of_the_mean_size": 16.7, "mean_absolute_difference_in_changes_between_members_as_percent_of_their_mean_size": 26.9}, "RPBE against rev-vdW-DF2": {"on_each_member's_sign": {"agree": 2, "disagree": 0, "too_close_to_tell": 1}, "on_each_pair's_order": {"agree": 2, "disagree": 0, "too_close_to_tell": 1}, "mean_difference": 0.143, "mean_absolute_difference_as_percent_of_the_mean_size": 47.5, "mean_absolute_difference_in_changes_between_members_as_percent_of_their_mean_size": 61.5}}}]}